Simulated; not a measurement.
{"formula": "CuInO2", "space_group": "R-3m", "property": "point defect", "of": {"defect": "interstitial H"}, "method": {"name": "r²SCAN supercell at one k-point, searched from several starting structures in PBEsol, corrected for its size, and set against HSE06's band edges", "program": "VASP 6.6.1, with our DFT code for the band edges and the permittivity, and pydefect 0.10.1 for the correction", "known_error": "Hydrogen's levels were 0.07 eV from measured ones on average in eight semiconductors; formation energies were 0.5 eV off for Schottky and Frenkel pairs, nearly all in halides, and a like calculation of neutral oxygen vacancies was 0.8 eV off."}, "notes": ["Charges from +1 to −1 were calculated, in a supercell of 64 atoms whose images lie 9.6 Å apart. There, at one mean-value k-point, away from Γ, VASP relaxed twelve defect structures with PBEsol, and then, with r²SCAN, the best at each charge that the defect held. A relaxation stops, often at its first step in the second functional, once it is predicted to gain under 4 meV more in the first or 8 meV in the second, and that gain is counted. One that runs out of steps may have up to 50 meV left. The size correction (after Kumagai and Oba) uses a static permittivity of 6.7 to 9.0 by axis.", "H₂ and O₂ are taken as no richer than at 1000 K and 1 bar, and all else is at 0 K. Steam and hydrogen's other gaseous compounds are counted only as solids at 0 K, so in a crystal that hydrogen reduces easily the true formation energy is higher.", "Only its likeliest places were calculated, so a lower one may have been missed. Only the nearest neighbours are listed, so longer bonds may be left out.", "The remaining notes are on the crystal's structure and ground state.", "r²SCAN binds monovalent Cu in oxides too weakly against divalent Cu and the metal, by about 0.1 eV for each Cu atom in our test against measurement. So it makes Cu₂O unstable against CuO and Cu, though the real one is stable.", "r²SCAN puts Cu's and Ag's filled d levels too high, so such a compound's gap is typically 0.8 to 1.5 eV too narrow, and can close."], "caution": "Some of these results are doubtful; see the notes after them.", "values": {"host_band_gap_eV": 1.69, "stable_charges": [1, 0], "further_charges_may_be_stable": true, "transition_levels": [{"charges": "+1/0", "above_valence_band_eV": null, "below_conduction_band_eV": null}], "formation_energy_with_fermi_level_at_valence_band_top_eV": {"+1": 0.52, "0": null, "-1": 4.15}, "formation_energy_with_fermi_level_in_mid_gap_eV": 1.37, "growth_for_these_energies": {"favours_the_defect": "most", "chemical_potentials_from_elements_at_0_K_eV": {"H": -0.9}, "in_equilibrium_with": ["the phases into which the crystal would decompose, in its place", "elemental Cu", "solid InO(OH) from the Materials Project"]}}, "structure": {"cell": {"a": 3.307, "c": 17.318}, "sites": [["Cu", "3a", 0, 0, 0], ["In", "3b", 0, 0, 0.5], ["O", "6c", 0, 0, 0.1056]], "relaxed_in": "r²SCAN", "starting_structure": "a measured one from the Crystallography Open Database"}, "ground_state": {"method": "r²SCAN", "program": "our DFT code", "energy_above_hull_meV_per_atom": 21, "magnetic_order": "none"}, "notes_on_the_results": {"notes": ["Aligned by the mean electrostatic potential, HSE06's valence-band top lies 0.78 eV below r²SCAN's, and its conduction-band bottom 0.20 eV above r²SCAN's, whose gap is 0.70 eV with the supercell's settings. Unless it is said below, a deep level stays put while those edges move, so its depth changes by that edge's shift.", "The level (+1/0) isn't settled: at a charge of 0, the search for a trapped electron found only one that has at most a quarter of its orbital on any one atom, and whose depth this method can't give. Such a carrier can still be a small polaron that one atom shares with its neighbours. By r²SCAN or r²SCAN+rVV10, with the self-interaction taken out, most that we examined had over two thirds of their orbital on seven atoms. It isn't known whether the defect can turn negative.", "At a charge of +1, it has 3 Cu at 1.72 Å.", "At a charge of −1 it or the atoms near it can rearrange, but the best such structure that was found misses being stable by 0.35 eV where it comes nearest: it has 3 Cu at 1.71 to 1.73 Å.", "These energies put the crystal 21 meV per atom above its competing phases of other formulas, which is within the functional's error, so it is taken as level with them, which narrows the chemical potentials' range or fixes them. From H₂ gas at 1000 K and 1 bar, whatever else that would form, H⁺ costs 0.33 eV with the Fermi level at the valence-band top.", "These further numbers aren't settled. A state at a charge of 0 isn't counted, since a carrier might trap itself more deeply. If it is counted, then by r²SCAN's own states, at +1, 0 and −1, (+1/0) lies 0.57 eV below the conduction-band bottom. At a charge of 0 the search for a trapped electron found one that is bound by 0.86 eV, but only 20% of it lies on its leading atom. The distortion that traps the electron costs 0.23 eV, so that its light would peak at 0.59 eV.", "These numbers aren't settled, and are only for information. With the Fermi level at the valence-band top, the formation energy came out at 2.11 eV or less at a charge of 0. A bound isn't a run's energy, but that of the next charge with a weakly bound carrier added."]}, "run_times": {"this_property": ["Our DFT code, r²SCAN single point (4 atoms, 196 k-points): 5 s on 4 vCPUs (AMD EPYC).", "Our DFT code, HSE06 single point with band energies (4 atoms, 256 k-points, bands at 2 k-points): 20 s on 16 vCPUs (AMD EPYC).", "Our DFT code, r²SCAN single point with band energies (4 atoms, 432 k-points, bands at 4 k-points): 5 s on 4 vCPUs (AMD EPYC).", "Our DFT code, r²SCAN DFPT Γ-point phonons, permittivity and Born charges with their ground state (4 atoms, 500 k-points, further k-points of its own for the field's response): 23 s on 16 vCPUs (AMD EPYC).", "pydefect, finite-size charge corrections, 18 runs: 2 to 3 s each on 4 vCPUs (AMD EPYC), summing to 40 s.", "Its runs, timed or not, include those on the perfect crystal, and any on an element, but not those behind its hull of competing phases."]}}